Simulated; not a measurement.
{"formula": "Ca3Ti2O7", "space_group": "Cmc2_1", "property": "point defect", "of": {"defect": "Ti on Ca's site", "site": ["Ca", "8b", 0.1876, 0.2415, 0.0761]}, "method": {"name": "DD-RSH-CAM supercell at one k-point, with the atoms held where r²SCAN left them after a search in PBEsol, and corrected for its size", "program": "Our DFT code for the hybrid's energies, with VASP 6.6.1 for the search and the defect's orbitals, our DFT code for the band gap and the permittivities, and pydefect 0.10.1 for the correction", "known_error": "This sort of defect wasn't checked systematically, but donors' levels deeper than 0.1 eV were 0.4 eV from measured ones on average, and anion vacancies' 0.2 eV. Those checks against measurement, and any on this hybrid's levels in the notes, took its energies from VASP, and weren't repeated with our DFT code's, which are used here."}, "notes": ["Charges from +2 to 0 were calculated, in a supercell of 96 atoms whose images lie 10.9 Å apart. There, at one mean-value k-point, away from Γ, VASP relaxed nine defect structures with PBEsol, and then, with r²SCAN, the best at each charge that the defect held. A relaxation stops, often at its first step in the second functional, once it is predicted to gain under 4 meV more in the first or 8 meV in the second, and that gain is counted. One that runs out of steps may have up to 50 meV left. The size correction (after Kumagai and Oba) uses a static permittivity of 25 to 100 by axis. Of two sites it is on the one that is lowest at a charge of +2, by 1.36 eV in PBEsol. Its other charges were started only there, and on another site its levels may differ.", "Where Ti has a partly filled d or f shell, its levels are less sure, since its structures and spins are r²SCAN's, and a hybrid too can misplace such a shell.", "The remaining notes are on the crystal's structure and ground state.", "The gap in r²SCAN is typically 20 to 30% too narrow, by our tests."], "caution": "Some of these results are doubtful; see the notes after them.", "values": {"host_band_gap_eV": 5.29, "stable_charges": [2, 1, 0], "further_charges_may_be_stable": true, "transition_levels": [{"charges": "+2/+1", "above_valence_band_eV": 4.42, "below_conduction_band_eV": 0.87}, {"charges": "+1/0", "above_valence_band_eV": null, "below_conduction_band_eV": null}]}, "structure": {"cell": {"a": 19.385, "b": 5.406, "c": 5.451}, "sites": [["Ca", "4a", 0, 0.2462, 0], ["Ca", "8b", 0.1876, 0.2415, 0.0761], ["Ti", "8b", 0.0996, 0.2499, 0.5438], ["O", "4a", 0, 0.3215, 0.5516], ["O", "8b", 0.0843, 0.0388, 0.2446], ["O", "8b", 0.1121, 0.4601, 0.824], ["O", "8b", 0.1976, 0.1861, 0.5164]], "relaxed_in": "r²SCAN", "starting_structure": "a calculated one from the Materials Project"}, "ground_state": {"method": "r²SCAN", "program": "our DFT code", "energy_above_hull_meV_per_atom": 11, "magnetic_order": "none"}, "notes_on_the_results": {"notes": ["VASP then ran DD-RSH-CAM on two of the defect's structures and on the perfect cell, with the atoms held. Those are the states that were stable in r²SCAN or might become so, and the hybrid hasn't tested any other charge. The valence-band top is the perfect cell's highest level, moved by r²SCAN's step from its k-point to the true top, and the gap of 5.3 eV is DD-RSH-CAM's by our DFT code. DD-RSH-CAM's share of exact exchange falls from 100% at short range to 20% at long range, which is the inverse of the crystal's electronic permittivity, and is half way between at 0.3 Å. Where a band edge is made of d levels whose shell isn't full, DD-RSH-CAM's gap can be far too wide: by 1 to 3 eV in the monoxides from MnO to NiO (Liu et al., 2020, J. Phys.: Condens. Matter 32, 015502). In our tests it is 0.7 eV too wide in TiO₂, whose shell is empty, and in LiCoO₂, whose cobalt has no moment, it is 6.5 eV where HSE06 gives 4.2. Our DFT code then ran each of VASP's DD-RSH-CAM supercells again, with its own PAW files, starting from VASP's spins, and sought no other spin. The hybrid's energies and forces, the potentials for its size corrections and the perfect cell's levels are all our DFT code's. VASP's runs give only the shapes and heights of the defect's orbitals, which decide whether a state counts, and the atoms' shares of the spin.", "As the Fermi level rises through the gap, the defect's charge goes from +2 to +1, then 0. (+2/+1) lies 4.42 eV above the valence-band top and 0.87 eV below the conduction-band bottom. (+1/0) isn't settled: at a charge of 0, a further electron may well be held like the one before it, but this method can't show by how much. It isn't known whether the defect can turn negative.", "Counting from the valence-band top, the study from r²SCAN's energies, in HSE06's gap of 4.1 eV, has (+2/+1) at 3.81 eV; (+1/0) not settled. That puts (+2/+1) 0.25 eV below HSE06's conduction-band bottom. That study's energy at a charge of +1 isn't plain r²SCAN's, whose self-interaction tends to spread a carrier. The trapped electron's energy is taken from its orbital, as calculated in the same structure without that carrier. That study's figures are by VASP.", "At a charge of +2, it has 6 O at 1.83 to 2.66 Å, where Ca had 6 O at 2.28 to 2.56 Å. At a charge of +1, with one unpaired electron and 96% of the atoms' spin on one Ti, it has 6 O at 1.95 to 2.71 Å, where Ca had 6 O at 2.28 to 2.56 Å.", "At a charge of +2, DD-RSH-CAM leaves a force of 1.4 eV/Å, net of any in the perfect cell, on an atom, so that state might gain up to some tenths of an eV by relaxing.", "Places off the site weren't searched at a charge of +2, and so small an ion may lie lower at one. Only the nearest neighbours are listed, so longer bonds may be left out."]}, "run_times": {"this_property": ["Our DFT code, r²SCAN DFPT permittivity and Born charges with their ground state (24 atoms, 75 k-points, further k-points of its own for the field's response): 49 s on 4 vCPUs (AMD EPYC 9R45).", "Our DFT code, RPA@r²SCAN dielectric matrix at one q-point with its ground state (24 atoms, 4 k-points, 1,191 empty bands, 150 eV screening cutoff): 54 s on 16 vCPUs (AMD EPYC).", "Our DFT code, DD-RSH-CAM single point (24 atoms, 36 k-points): 84 s on 16 vCPUs (AMD EPYC).", "Our DFT code, DD-RSH-CAM's screened stand-in single point with band energies (24 atoms, 36 k-points, bands at 3 k-points): 2.5 min on 16 vCPUs (AMD EPYC).", "Our DFT code, r²SCAN single point (24 atoms, 36 k-points): 16 s on 4 vCPUs (AMD EPYC).", "Our DFT code, HSE06 single point with band energies (24 atoms, 36 k-points, bands at 3 k-points): 1.9 min on 16 vCPUs (AMD EPYC).", "Our DFT code, r²SCAN single point with band energies (24 atoms, 72 k-points, bands at 4 k-points): 28 s on 4 vCPUs (AMD EPYC).", "Our DFT code, r²SCAN DFPT Γ-point phonons, permittivity and Born charges with their ground state (24 atoms, 75 k-points, further k-points of its own for the field's response): 2.0 min on 16 vCPUs (AMD EPYC).", "pydefect, finite-size charge corrections, 17 runs: 2 to 6 s each on 4 vCPUs, summing to 53 s.", "Our DFT code, DD-RSH-CAM single point of a supercell, 3 runs (96 atoms, 1 k-point): from 11 min to 14 min on 4 vCPUs (Intel Xeon), summing to 37 min.", "Its runs, timed or not, include those on the perfect crystal, and the semilocal search for the defect's structures."]}}